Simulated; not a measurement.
{"formula": "LiGeTaO5", "space_group": "P2_1/c", "property": "dielectric response", "method": {"name": "r²SCAN perturbation theory, at 0 K", "program": "dft", "known_error": "In our tests against measurements, in r²SCAN, electronic permittivities under 5, in transition metals' compounds, were typically 10% off (4 crystals), and static ones under 20 were 4% off (85, mostly measured at room temperature)."}, "notes": ["The indices and the reflectance, at normal incidence, hold well below the gap and above the vibrations, and the polarisability is by Clausius and Mossotti's relation. A single permittivity is a mean over directions, and the single index and the reflectance follow from the mean electronic permittivity. The principal indices are listed lowest first, and the birefringence is their spread.", "Tensors have x along a and y in the plane of a and b, and a Born tensor is that of the atom at its site's listed position, with a row for each direction of the field. An element's sites are numbered in the structure's order.", "The listed frequencies are harmonic, at Γ and transverse, with each degenerate set given once. Stability away from Γ wasn't calculated.", "The values leave out spin–orbit coupling.", "The remaining notes are on the crystal's structure and ground state.", "In a wide-gap oxide of Ti, V, Nb, Ta, Mo or W, the gap in r²SCAN is typically 0 to 15% below the measured edge of absorption, by our tests."], "values": {"static_permittivity": 18.0, "electronic_permittivity": 3.65, "ionic_permittivity": 14.3, "refractive_index": 1.91, "principal_refractive_indices": [1.871, 1.881, 1.979], "birefringence": 0.108, "reflectance_below_the_gap": 0.098, "electronic_polarisability_Å3_per_formula_unit": 11.2, "static_permittivity_tensor": [[18.6, 0, -5.3], [0, 9.97, 0], [-5.3, 0, 25.4]], "electronic_permittivity_tensor": [[3.63, 0, -0.16], [0, 3.5, 0], [-0.16, 0, 3.82]], "born_charges_e": [{"site": "Li", "mean": 1.12, "tensor": [[1.03, 0, 0], [-0.05, 1.28, 0.08], [0, -0.01, 1.06]]}, {"site": "Ge", "mean": 3.88, "tensor": [[4.0, -0.03, 0.37], [-0.05, 4.1, 0.05], [0.32, 0.06, 3.54]]}, {"site": "Ta", "mean": 6.83, "tensor": [[6.93, 0.27, -0.75], [-0.97, 5.76, -0.98], [-0.72, -0.32, 7.8]]}, {"site": "O1", "mean": -2.32, "tensor": [[-3.39, -0.44, -1.19], [-0.73, -1.7, -0.49], [-1.19, -0.28, -1.87]]}, {"site": "O2", "mean": -2.19, "tensor": [[-1.49, 0.52, 0.34], [0.21, -3.17, -0.59], [0.35, -1.0, -1.9]]}, {"site": "O3", "mean": -2.25, "tensor": [[-1.47, -0.67, 0.38], [-0.46, -3.32, 1.03], [0.4, 1.27, -1.95]]}, {"site": "O4", "mean": -2.77, "tensor": [[-2.29, 0.04, 2.08], [0, -1.3, 0.02], [2.06, -0.06, -4.73]]}, {"site": "O5", "mean": -2.3, "tensor": [[-3.31, 0.34, -1.23], [0.66, -1.65, 0.38], [-1.22, 0.19, -1.95]]}], "infrared_active_frequencies_cm-1": [92, 126, 136, 137, 167, 172, 191, 198, 203, 220, 221, 235, 247, 252, 255, 262, 276, 280, 292, 295, 315, 317, 358, 366, 383, 384, 405, 419, 441, 453, 479, 489, 496, 525, 547, 569, 714, 725, 753, 758, 776, 880, 905, 945, 965], "permittivity_that_each_adds": [2.08, 0.26, 3.14, 0.04, 0.01, 0.04, 0.06, 0.25, 0.0, 0.61, 0.09, 1.58, 0.09, 0.02, 0.0, 1.07, 0.45, 0.02, 0.79, 0.04, 0.11, 0.01, 0.01, 0.03, 0.64, 0.2, 0.01, 0.24, 0.25, 0.01, 0.01, 0.09, 0.01, 0.07, 0.5, 0.6, 0.47, 0.02, 0.24, 0.11, 0.08, 0.02, 0.0, 0.0, 0.0], "other_optical_frequencies_cm-1": [59, 70, 70, 90, 98, 125, 139, 142, 156, 178, 184, 202, 213, 216, 238, 240, 241, 261, 282, 291, 291, 304, 321, 333, 353, 369, 381, 394, 410, 420, 425, 443, 454, 477, 490, 514, 526, 535, 559, 715, 725, 759, 765, 780, 799, 883, 936, 965], "highest_polar_longitudinal_frequency_cm-1": 971}, "structure": {"cell": {"a": 7.597, "b": 8.067, "c": 7.535, "beta": 119.61}, "sites": [["Li", "4e", 0.25, 0.0585, 0.4551], ["Ge", "4e", 0.2498, 0.1126, 0.0082], ["Ta", "4e", 0.2495, 0.7411, 0.2421], ["O", "4e", 0.0516, 0.2443, 0.3994], ["O", "4e", 0.2456, 0.511, 0.6959], ["O", "4e", 0.2515, 0.5129, 0.3204], ["O", "4e", 0.2512, 0.6809, 0.9993], ["O", "4e", 0.449, 0.2451, 0.6005]], "relaxed_in": "r²SCAN", "starting_structure": "a measured one from the Crystallography Open Database"}, "ground_state": {"method": "r²SCAN", "program": "dft", "energy_above_hull_meV_per_atom": 5, "magnetic_order": "none"}, "notes_on_the_results": {"notes": ["Of the 14.3 that the ions add to the mean permittivity, 3.14 comes from the vibration at 136 cm⁻¹ (kinetic energy 48% Ta, 32% O and 16% Ge), 2.08 from that at 92 cm⁻¹ (72% Ta and 18% Ge) and 1.58 from that at 235 cm⁻¹ (69% O and 12% Li). The polar vibrations' mean frequency, weighted by what each adds and taken over inverse squares, is 163 cm⁻¹.", "The lowest optical vibration's kinetic energy is 86% Ta, and the highest one's 95% O.", "The structure's symmetry forbids piezoelectricity."]}, "run_times": {"this_property": ["r²SCAN DFPT Γ-point phonons, permittivity and Born charges with their ground state (32 atoms, 3×3×3 k-mesh, further k-points of its own for the field's response): 2.6 min on 16 vCPUs (Intel Xeon)."]}}